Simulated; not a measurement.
{"formula": "CdTe", "space_group": "F-43m", "property": "point defect", "of": {"defect": "interstitial Ti"}, "method": {"name": "r²SCAN+rVV10 supercell at one k-point, searched from several starting structures in PBEsol, relaxed in VASP, given its energies by single points in our DFT code, corrected for its size, and set against HSE06's band edges, with VASP's changes of energy in a larger supercell of 128 atoms", "program": "VASP 6.6.1 for the supercells' structures, with our DFT code for their energies, our DFT code for the band edges and the permittivity, and pydefect 0.10.1 for the correction", "known_error": "Twenty-nine levels of Ti to Cu, nearly all in tetrahedral semiconductors, were 0.2 eV from measured ones on average, but both in gaps of over 3.5 eV were 0.8 too high; formation energies were 0.5 eV off for Schottky and Frenkel pairs, nearly all in halides, and a like calculation of neutral oxygen vacancies was 0.8 eV off; those tests had no larger supercell. All those tests but the oxygen vacancies' had VASP's energies for the supercells, and not our DFT code's. The cells weren't relaxed again in our DFT code, which would usually change the energies only slightly. A capture's relaxation and emission peak are more sensitive to that."}, "notes": ["Charges from +4 to −2 were calculated, in a supercell of 54 atoms whose images lie 13.8 Å apart. There, at one mean-value k-point, away from Γ, VASP relaxed 29 defect structures with PBEsol, and then, with r²SCAN+rVV10, the best at each charge that the defect held. A relaxation stops, often at its first step in the second functional, once it is predicted to gain under 4 meV more in the first or 8 meV in the second, and that gain is counted. One that runs out of steps may have up to 50 meV left. The size correction (after Kumagai and Oba) uses a static permittivity of 10.5.", "Where Ti has a partly filled d or f shell, its levels are less sure, since r²SCAN misplaces such a shell.", "The remaining notes are on the crystal's structure and ground state.", "Without spin–orbit coupling, a narrow gap in r²SCAN+rVV10 of a compound of Sb, Te, Hg or Tl can be too wide as well as too narrow.", "With spin–orbit coupling a gap in r²SCAN+rVV10 is usually too narrow, so it needn't be nearer the real one than the gap without."], "caution": "Some of these results are doubtful; see the notes after them.", "values": {"host_band_gap_eV": 1.57, "stable_charges": [3, 2, 1, 0], "further_charges_may_be_stable": true, "transition_levels": [{"charges": "+3/+2", "above_valence_band_eV": 0.35, "below_conduction_band_eV": 1.22}, {"charges": "+2/+1", "above_valence_band_eV": 0.98, "below_conduction_band_eV": 0.59}, {"charges": "+1/0", "above_valence_band_eV": null, "below_conduction_band_eV": null}], "formation_energy_with_fermi_level_at_valence_band_top_eV": {"+4": -0.09, "+3": -0.36, "+2": -0.01, "+1": 0.97, "0": null}, "formation_energy_with_fermi_level_in_mid_gap_eV": 1.56, "growth_for_these_energies": {"favours_the_defect": "most", "chemical_potentials_from_elements_at_0_K_eV": {"Ti": -0.66}, "in_equilibrium_with": ["elemental Cd", "solid Ti₃Te₄ from the Materials Project"]}, "unpaired_electrons": {"+3": 1, "+2": 2, "+1": 3}, "capture_of_a_carrier": {"charge_before": 1, "captures": "hole", "zero_phonon_line_eV": 0.98, "relaxation_energy_eV": 0.2, "mean_phonon_energy_meV": 15, "huang_rhys_factor": null, "classical_barrier_to_nonradiative_capture_eV": null, "emission_peak_if_radiative_eV": 0.78, "emission_width_at_300_K_eV": 0.24}}, "structure": {"cell": {"a": 6.52}, "sites": [["Cd", "4a", 0, 0, 0], ["Te", "4c", 0.25, 0.25, 0.25]], "relaxed_in": "r²SCAN+rVV10", "starting_structure": "a measured one from the Crystallography Open Database"}, "ground_state": {"method": "r²SCAN+rVV10", "program": "our DFT code", "energy_above_hull_meV_per_atom": 0, "magnetic_order": "none"}, "notes_on_the_results": {"notes": ["Aligned by the mean electrostatic potential, HSE06's valence-band top lies 0.22 eV below r²SCAN+rVV10's, and its conduction-band bottom 0.19 eV above r²SCAN+rVV10's, whose gap is 1.17 eV with the supercell's settings. These values leave out spin–orbit coupling, which narrows the ground state's gap by 0.26 eV. Unless it is said below, a deep level stays put while those edges move, so its depth changes by that edge's shift.", "The formation energies and levels are from single points in our DFT code with r²SCAN+rVV10, at the same k-point, on the structures that VASP relaxed: the perfect cell's and the defect's at charges of +4, +3, +2, +1, 0, −1 and −2. The elements' energies are our DFT code's too, as the chemical potentials are. The structures, the spins, the orbitals that decide which states count, the band masses, the changes in the larger supercell and the relaxation that follows a capture are VASP's. So are r²SCAN's own gap and band edges above.", "With r²SCAN+rVV10, VASP also relaxed the states that are stable or nearly so in a larger supercell, of 128 atoms whose images lie 18.4 Å apart, and corrected them likewise. That changed their energies by −0.14 eV at +4, −0.18 eV at +3, −0.06 eV at +2 and −0.02 eV at +1. The results include those changes, while the structures, the relaxation that follows a capture and any other state's energy are the first cell's. Counting from the valence-band top, the first cell alone gave (+3/+2) at 0.22 eV; (+2/+1) at 0.95 eV; (+1/0) not settled. A still larger cell might move (+3/+2) by up to as much again, either way.", "The level (+1/0) isn't given: a further electron may well be held like the one before it, but this method can't show how deeply. It isn't known whether the defect can turn negative.", "At a charge of +3, with one unpaired electron and 86% of the atoms' spin on one Ti, it has 4 Te at 2.73 to 2.78 Å. At a charge of +2, with two unpaired electrons and 95% of the atoms' spin on one Ti, it has 4 Cd at 3.10 Å and 6 Te at 3.08 to 3.21 Å. At a charge of +1, with three unpaired electrons and 90% of the atoms' spin on one Ti, it has 4 Cd at 3.00 to 3.07 Å and 6 Te at 3.20 to 3.22 Å.", "From its element at 0 K, whatever else that would form, it costs 0.66 eV less.", "At a charge of +1 the defect can capture a hole from the valence-band top, which frees 0.98 eV. The atoms then move, by 2.6 amu^½ Å in mass-weighted distance, and give 0.20 eV to phonons, so the emission peaks at 0.78 eV. Of that relaxation, 0.10 eV is the correction for the cell's size, mostly for the ions' polarisation beyond it. The motion and its forces are only those within the cell. By the forces that set off that motion, the phonons' mean energy is 15 meV. That makes the band 0.13 eV wide at half its height in the cold, and 0.24 eV at 300 K. The classical barrier to capture and the Huang–Rhys factor are too sensitive to the small forces that were left on the initial structure to be given. Any error in HSE06's gap passes into these energies. Stiff modes rule the phonons' mean energy, so a Huang–Rhys factor made from it would be a lower bound. This isn't the light of a transition within Ti's own d or f shells, which wasn't calculated. In our tests in GaN, this method's emission peaks were 0.15 to 0.9 eV too low.", "These further numbers aren't settled. By r²SCAN+rVV10's own states, at +4, +3, +2, +1, 0, −1 and −2, (+1/0) lies 0.94 eV inside the conduction band.", "These numbers aren't settled, and are only for information. With the Fermi level at the valence-band top, the formation energy came out at 2.53 eV or less at a charge of 0. A bound isn't a run's energy, but that of the next charge with a weakly bound carrier added.", "With the Fermi level at the valence-band top, the formation energy is 5.23 eV at a charge of −1 and 8.02 eV at −2. By these runs those charges are never stable, and in a larger cell the defect may not keep them.", "With the Fermi level less than 0.12 eV above the valence-band top its energy is below zero, so it would form until it had pushed the Fermi level back.", "The size correction reaches 2.5 eV in the first supercell, so the energy at a charge of +4 and +3 is less sure. Each charge's spin was chosen at a k-point that splits degenerate levels, and in PBEsol unless another came close there, so a higher one may be the true one. Only its likeliest places were calculated, so a lower one may have been missed. Only the nearest neighbours are listed, so longer bonds may be left out."]}, "run_times": {"this_property": ["Our DFT code, r²SCAN single point, 2 runs (2 atoms): 2 s (5×5×5 k-mesh) and 3 s (8×8×8 k-mesh) on 4 vCPUs (Intel Xeon 6975P-C).", "Our DFT code, r²SCAN single point with band energies, 3 runs (2 atoms): from 3 s (7×7×7 k-mesh, bands at 4 k-points) to 5 s (5×5×5 k-mesh, bands at 2 k-points) on 4 vCPUs, summing to 12 s.", "Our DFT code, HSE06 single point (2 atoms, 6×6×6 k-mesh): 4 s on 16 vCPUs (AMD EPYC).", "Our DFT code, r²SCAN DFPT Γ-point phonons, permittivity and Born charges with their ground state (2 atoms, 7×7×7 k-mesh, 10×10×10 k-mesh for the density and further k-points of its own for the field's response): 36 s on 4 vCPUs (AMD EPYC).", "pydefect, finite-size charge corrections, 36 runs: 2 to 3 s each on 4 vCPUs, summing to 84 s.", "Our DFT code, r²SCAN+rVV10 single point, 8 runs (1 k-point): from 52 s (55 atoms) to 4.2 min (55 atoms, spin-polarised, charged cell) on 4 vCPUs (Intel Xeon), summing to 16 min.", "Our DFT code, r²SCAN+rVV10 single point with band energies (2 atoms, 7×7×7 k-mesh, bands at 4 k-points): 4 s on 4 vCPUs (Intel Xeon).", "Its runs, timed or not, include those on the perfect crystal, and any on an element, but not those behind its hull of competing phases."]}}